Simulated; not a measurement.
{"formula": "C7H9NO2S", "space_group": "P1", "property": "electric field gradients and quadrupole couplings", "method": {"name": "r²SCAN+rVV10", "program": "dft", "known_error": "In our tests on 74 crystals, 83 quadrupole couplings of various elements lay typically 10% from the measured ones, and within 25% four times in five, though small ones can be far off."}, "notes": ["The gradients are for atoms at rest. Vzz is the tensor's principal value of largest size. A coupling is the size of eQVzz/h, for the isotope's tabulated quadrupole moment Q (Stone, IAEA, INDC(NDS)-0833, 2021). A site's number counts its element's sites in the structure's order.", "Our tests had no ²H, and no ¹⁴N in a molecule. Where water or a CH₃, NH₃ or NH₄ group turns, a measured coupling is an average, and can be far smaller.", "The remaining notes are on the crystal's structure and ground state.", "In a crystal of molecules, the gap in r²SCAN+rVV10 was typically 35 to 45% narrower than by G₀W₀ in our tests."], "values": {"sites": {"C1": {"Vzz_1e21_V_per_m2": 3.15, "asymmetry": 0.2}, "C2": {"Vzz_1e21_V_per_m2": 2.67, "asymmetry": 0.16}, "C3": {"Vzz_1e21_V_per_m2": 3.0, "asymmetry": 0.19}, "C4": {"Vzz_1e21_V_per_m2": 2.77, "asymmetry": 0.08}, "C5": {"Vzz_1e21_V_per_m2": -2.1, "asymmetry": 0.09}, "C6": {"Vzz_1e21_V_per_m2": 3.41, "asymmetry": 0.17}, "C7": {"Vzz_1e21_V_per_m2": 0.74, "asymmetry": 0.32}, "C8": {"Vzz_1e21_V_per_m2": 3.1, "asymmetry": 0.19}, "C9": {"Vzz_1e21_V_per_m2": 2.73, "asymmetry": 0.09}, "C10": {"Vzz_1e21_V_per_m2": 3.08, "asymmetry": 0.21}, "C11": {"Vzz_1e21_V_per_m2": 2.79, "asymmetry": 0.07}, "C12": {"Vzz_1e21_V_per_m2": -2.1, "asymmetry": 0.11}, "C13": {"Vzz_1e21_V_per_m2": 3.47, "asymmetry": 0.16}, "C14": {"Vzz_1e21_V_per_m2": 0.78, "asymmetry": 0.78}, "H1": {"Vzz_1e21_V_per_m2": 2.77, "asymmetry": 0.04, "isotope": "2H", "quadrupole_coupling_size_MHz": 0.192, "highest_NQR_line_MHz": 0.145}, "H2": {"Vzz_1e21_V_per_m2": 2.85, "asymmetry": 0.06, "isotope": "2H", "quadrupole_coupling_size_MHz": 0.197, "highest_NQR_line_MHz": 0.151}, "H3": {"Vzz_1e21_V_per_m2": 2.84, "asymmetry": 0.05, "isotope": "2H", "quadrupole_coupling_size_MHz": 0.196, "highest_NQR_line_MHz": 0.15}, "H4": {"Vzz_1e21_V_per_m2": 2.86, "asymmetry": 0.06, "isotope": "2H", "quadrupole_coupling_size_MHz": 0.198, "highest_NQR_line_MHz": 0.151}, "H5": {"Vzz_1e21_V_per_m2": 2.78, "asymmetry": 0.03, "isotope": "2H", "quadrupole_coupling_size_MHz": 0.192, "highest_NQR_line_MHz": 0.146}, "H6": {"Vzz_1e21_V_per_m2": 3.32, "asymmetry": 0.15, "isotope": "2H", "quadrupole_coupling_size_MHz": 0.23, "highest_NQR_line_MHz": 0.181}, "H7": {"Vzz_1e21_V_per_m2": 3.32, "asymmetry": 0.16, "isotope": "2H", "quadrupole_coupling_size_MHz": 0.23, "highest_NQR_line_MHz": 0.182}, "H8": {"Vzz_1e21_V_per_m2": 2.81, "asymmetry": 0.07, "isotope": "2H", "quadrupole_coupling_size_MHz": 0.194, "highest_NQR_line_MHz": 0.149}, "H9": {"Vzz_1e21_V_per_m2": 2.8, "asymmetry": 0.04, "isotope": "2H", "quadrupole_coupling_size_MHz": 0.194, "highest_NQR_line_MHz": 0.147}, "H10": {"Vzz_1e21_V_per_m2": 2.74, "asymmetry": 0.03, "isotope": "2H", "quadrupole_coupling_size_MHz": 0.19, "highest_NQR_line_MHz": 0.143}, "H11": {"Vzz_1e21_V_per_m2": 2.85, "asymmetry": 0.06, "isotope": "2H", "quadrupole_coupling_size_MHz": 0.197, "highest_NQR_line_MHz": 0.151}, "H12": {"Vzz_1e21_V_per_m2": 2.82, "asymmetry": 0.05, "isotope": "2H", "quadrupole_coupling_size_MHz": 0.195, "highest_NQR_line_MHz": 0.149}, "H13": {"Vzz_1e21_V_per_m2": 2.84, "asymmetry": 0.07, "isotope": "2H", "quadrupole_coupling_size_MHz": 0.196, "highest_NQR_line_MHz": 0.15}, "H14": {"Vzz_1e21_V_per_m2": 2.77, "asymmetry": 0.03, "isotope": "2H", "quadrupole_coupling_size_MHz": 0.191, "highest_NQR_line_MHz": 0.145}, "H15": {"Vzz_1e21_V_per_m2": 3.34, "asymmetry": 0.14, "isotope": "2H", "quadrupole_coupling_size_MHz": 0.231, "highest_NQR_line_MHz": 0.181}, "H16": {"Vzz_1e21_V_per_m2": 3.27, "asymmetry": 0.15, "isotope": "2H", "quadrupole_coupling_size_MHz": 0.226, "highest_NQR_line_MHz": 0.178}, "H17": {"Vzz_1e21_V_per_m2": 2.77, "asymmetry": 0.03, "isotope": "2H", "quadrupole_coupling_size_MHz": 0.191, "highest_NQR_line_MHz": 0.145}, "H18": {"Vzz_1e21_V_per_m2": 2.81, "asymmetry": 0.07, "isotope": "2H", "quadrupole_coupling_size_MHz": 0.194, "highest_NQR_line_MHz": 0.149}, "O1": {"Vzz_1e21_V_per_m2": 11.9, "asymmetry": 0.14, "isotope": "17O", "quadrupole_coupling_size_MHz": 7.35, "highest_NQR_line_MHz": 2.2}, "O2": {"Vzz_1e21_V_per_m2": 12.1, "asymmetry": 0.13, "isotope": "17O", "quadrupole_coupling_size_MHz": 7.52, "highest_NQR_line_MHz": 2.25}, "O3": {"Vzz_1e21_V_per_m2": 12.0, "asymmetry": 0.19, "isotope": "17O", "quadrupole_coupling_size_MHz": 7.41, "highest_NQR_line_MHz": 2.21}, "O4": {"Vzz_1e21_V_per_m2": 12.0, "asymmetry": 0.16, "isotope": "17O", "quadrupole_coupling_size_MHz": 7.45, "highest_NQR_line_MHz": 2.22}, "N1": {"Vzz_1e21_V_per_m2": -8.89, "asymmetry": 0.44, "Vzz_axis": "at 73° to the line to its nearest atom, an H", "isotope": "14N", "quadrupole_coupling_size_MHz": 4.39, "highest_NQR_line_MHz": 3.78}, "N2": {"Vzz_1e21_V_per_m2": -8.8, "asymmetry": 0.43, "Vzz_axis": "at 71° to the line to its nearest atom, an H", "isotope": "14N", "quadrupole_coupling_size_MHz": 4.35, "highest_NQR_line_MHz": 3.73}, "S1": {"Vzz_1e21_V_per_m2": 2.61, "asymmetry": 0.39, "isotope": "33S", "quadrupole_coupling_size_MHz": 4.38, "highest_NQR_line_MHz": 2.24}, "S2": {"Vzz_1e21_V_per_m2": 2.61, "asymmetry": 0.27, "isotope": "33S", "quadrupole_coupling_size_MHz": 4.37, "highest_NQR_line_MHz": 2.21}}}, "structure": {"cell": {"a": 4.992, "b": 8.16, "c": 9.66, "alpha": 102.98, "beta": 101.73, "gamma": 90.09}, "sites": [["C", "1a", 0, 0, 0], ["C", "1a", 0.0218, 0.0098, 0.1474], ["C", "1a", 0.0961, 0.4789, 0.9228], ["C", "1a", 0.1235, 0.4996, 0.0715], ["C", "1a", 0.2799, 0.3811, 0.8535], ["C", "1a", 0.3323, 0.4252, 0.1528], ["C", "1a", 0.3607, 0.452, 0.3137], ["C", "1a", 0.4893, 0.3055, 0.9315], ["C", "1a", 0.5138, 0.3281, 0.0806], ["C", "1a", 0.5967, 0.8133, 0.9467], ["C", "1a", 0.6213, 0.8253, 0.0941], ["C", "1a", 0.7885, 0.9007, 0.9004], ["C", "1a", 0.8343, 0.9222, 0.1967], ["C", "1a", 0.8579, 0.9304, 0.355], ["H", "1a", 0.0262, 0.0161, 0.4216], ["H", "1a", -0.0212, 0.5746, 0.1252], ["H", "1a", 0.1455, 0.069, 0.9626], ["H", "1a", 0.1873, 0.087, 0.2254], ["H", "1a", 0.1623, 0.4411, 0.3429], ["H", "1a", 0.3612, 0.7541, 0.6274], ["H", "1a", 0.3652, 0.9685, 0.6395], ["H", "1a", 0.4299, 0.7375, 0.869], ["H", "1a", 0.4944, 0.3621, 0.3575], ["H", "1a", 0.4484, 0.5784, 0.3698], ["H", "1a", 0.471, 0.7584, 0.1305], ["H", "1a", 0.6317, 0.2302, 0.8764], ["H", "1a", 0.6762, 0.268, 0.1412], ["H", "1a", 0.6691, 0.9716, 0.3902], ["H", "1a", 0.8301, 0.2562, 0.5998], ["H", "1a", 0.8547, 0.4668, 0.6052], ["H", "1a", 0.8921, 0.8061, 0.3788], ["H", "1a", 0.9325, 0.5376, 0.8618], ["O", "1a", 0.3773, 0.2046, 0.6106], ["O", "1a", 0.3874, 0.5128, 0.6482], ["O", "1a", 0.9052, 0.722, 0.6638], ["O", "1a", 0.9037, 0.0315, 0.6977], ["N", "1a", 0.4671, 0.86, 0.6252], ["N", "1a", 0.9424, 0.3533, 0.5855], ["S", "1a", 0.261, 0.3615, 0.6659], ["S", "1a", 0.7803, 0.8784, 0.7131]], "relaxed_in": "r²SCAN+rVV10", "starting_structure": "a measured one from the Crystallography Open Database"}, "ground_state": {"method": "r²SCAN+rVV10", "program": "dft", "energy_above_hull_meV_per_atom": 191, "magnetic_order": "none"}, "notes_on_the_results": {"notes": ["By Löwdin's projections, N1's p orbital along the axis of Vzz holds 1.78 electrons, and the two across it 1.30 each on average; N2's p orbital along the axis of Vzz holds 1.78 electrons, and the two across it 1.30 each on average. These counts move charge from anions to cations, so they compare only between sites with like neighbours, and to about 0.03 electron. In our tests such counts followed large changes of a gradient, but not always those of about 10%.", "The remaining notes are on the crystal's structure and ground state.", "Its volume ends 8% smaller than in the measured structure from which it began. The calculation leaves out thermal and zero-point expansion."]}, "run_times": {"this_property": ["r²SCAN+rVV10 single point with electric field gradients (40 atoms, 112 k-points): 21 s on 16 vCPUs (AMD EPYC).", "r²SCAN+rVV10 single point (40 atoms, 112 k-points): 22 s on 16 vCPUs (AMD EPYC).", "Together these used 11 vCPU-minutes."]}}